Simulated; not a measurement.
{"formula": "KEuFe4P4", "space_group": "P4/mmm", "property": "electric field gradients and quadrupole couplings", "method": {"name": "r²SCAN", "program": "dft", "known_error": "In our tests on 74 crystals, none a known magnet or with a U, 83 quadrupole couplings lay typically 10% from the measured ones, but small ones can be far off, and in four salts with nearly degenerate d orbitals Fe's Mössbauer splittings were mostly 1.6 to 3 times too large."}, "notes": ["The gradients are for atoms at rest. Vzz is the tensor's principal value of largest size. A coupling is the size of eQVzz/h, for the isotope's tabulated quadrupole moment Q (Stone, IAEA, INDC(NDS)-0833, 2021). A site's number counts its element's sites in the structure's order.", "Spin–orbit coupling is left out, which can move the gradients at and beside Eu. In our tests it moved some heavy elements' by next to nothing, and Bi's in Bi₂Se₃ by over half.", "We haven't compared a gradient at Eu with measurement, so the known error doesn't cover it.", "The gradients are those of the magnetic state, whose order, uneven filling of the orbitals or slight distortion can give a site a gradient or an asymmetry that the structure's symmetry forbids. Where it makes a site's atoms differ, the largest is given. An NQR line leaves out the hyperfine field of that order, which would split it.", "The remaining notes are on the crystal's structure and ground state.", "r²SCAN puts Eu's filled 4f levels too high, which narrows the gap of a compound of divalent Eu or closes it, and its volume can be 5% too small. r²SCAN puts the magnetic metals Cr, Fe and Co too low in energy beside many of their compounds, so one that has been made can seem unstable, most of all where that element is among its competing phases.", "In square sheets of Fe in tetrahedra, r²SCAN gives moments that are too large, and often a gap. Real crystals with such sheets are mostly metals, with smaller moments or, as in FeSe and LiFeAs, no magnetic order.", "r²SCAN can give a metal moments that are too large, or that the real one lacks, and can choose the wrong order."], "caution": "Some of these results are doubtful; see the notes after them.", "structure": {"cell": {"a": 3.843, "c": 12.144}, "sites": [["K", "1a", 0, 0, 0], ["Eu", "1d", 0.5, 0.5, 0.5], ["Fe", "4i", 0, 0.5, 0.2697], ["P", "2g", 0, 0, 0.371], ["P", "2h", 0.5, 0.5, 0.171]], "relaxed_in": "r²SCAN", "starting_structure": "a calculated one, made by putting other elements into a structure from the Materials Project or the Crystallography Open Database and relaxing it with the learned potential PET-OMat"}, "values": {"sites": {"K": {"Vzz_1e21_V_per_m2": -1.32, "asymmetry": 0.01, "Vzz_axis": "along c", "isotope": "39K", "quadrupole_coupling_size_MHz": 1.93, "highest_NQR_line_MHz": 0.965}, "Eu": {"Vzz_1e21_V_per_m2": -3.22, "asymmetry": 0.12, "isotope": "151Eu", "quadrupole_coupling_size_MHz": 70.4, "highest_NQR_line_MHz": 21.0}, "Fe": {"Vzz_1e21_V_per_m2": 3.05, "asymmetry": 0.64}, "P1": {"Vzz_1e21_V_per_m2": 2.33, "asymmetry": 0.66}, "P2": {"Vzz_1e21_V_per_m2": 0.41, "asymmetry": 0.53}}}, "ground_state": {"method": "r²SCAN", "program": "dft", "energy_above_hull_meV_per_atom": 6, "magnetic_order": "antiferromagnetic"}, "notes_on_the_results": {"notes": ["At Eu, Fe, P1 and P2, a coarser mesh of k-points may change the gradient by up to a quarter, or by 0.04 × 10²¹ V/m² where it is small.", "The remaining notes are on the crystal's structure and ground state.", "In its magnetic order, a distortion strains the crystal by up to 1.2% and shifts atoms by up to 0.01 Å, which is averaged out in the structure that is given."]}, "run_times": {"this_property": ["r²SCAN single point with electric field gradients, 2 runs (20 atoms, spin-polarised): 2.7 min (252 k-points) and 8.7 min (576 k-points) on 16 vCPUs (Intel Xeon)."]}}